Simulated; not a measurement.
{"series": "Core levels after adsorption of compounds of B on bare Ir(111)", "what_changes": "the ligands", "about": "These values are gathered from the members' own records, and the series may have further members that aren't given here. A pair of members is compared in the methods that have both. The methods disagree on it if two put it in opposite orders, each by more than any stated margin, and it's otherwise too close to tell if one is within that margin. Signs are counted likewise. A percentage is null where the mean size is within the margin. Agreement between methods doesn't show that they're right.", "quantities": [{"quantity": "B 1s binding energy from the Fermi level, in eV", "methods_and_checks": ["Plane-wave PAW DFT in VASP 6.6.1, as the difference of total energies with and without a core hole, corrected on a surface for the hole's periodic images. Each functional takes the same structure, which r²SCAN+rVV10 in our DFT code relaxed, mostly from a learned potential's proposal. Each element's binding energies are tied to one measured line, so the functionals' agreement on their size shows little, and it's their changes between members that test them. The runs have a frozen core, and on our test molecules r²SCAN's 2p shifts of Al, Si, P and S were on average 6 to 7% larger than all-electron PySCF's, by up to 0.6 eV, and some metals' were off by as large a share or more. A small shift whose initial- and final-state parts nearly cancel can be off by a larger one. A member with unlike atoms of an element gives the sort that its note names. Unless the quantity names an element, that atom can be of another element from one member to the next, as the one that binds comes first. Outside metals each face has its own zero, its vacuum level, so a change of binding energy between faces includes that of their potentials, and spectra wouldn't show it as it stands. Members can differ in their site and coverage, and their own records have the known errors."], "members": [{"member": "BH3", "note": "1s of B in BH3, bonded to 3 H, and to 3 Ir of the surface; its sort is unchecked against measurements", "r²SCAN": 189.09, "RPBE": 189.44, "PBEsol": 189.34}, {"member": "BCl3", "note": "1s of B in BCl3, bonded to 3 Cl, and to Ir of the surface; its sort is unchecked against measurements", "r²SCAN": 190.79, "RPBE": 191.11, "PBEsol": 191.05}, {"member": "BMe3", "note": "1s of B in BMe3, bonded to 3 C, and to 3 Ir of the surface; its sort is unchecked against measurements", "r²SCAN": 189.06, "RPBE": 189.38, "PBEsol": 189.32}], "agreement": {"margin": 0.1, "all methods": {"on_each_member's_sign": {"agree": 3, "disagree": 0}, "on_each_pair's_order": {"agree": 2, "disagree": 0, "too_close_to_tell": 1}}, "RPBE against r²SCAN": {"on_each_member's_sign": {"agree": 3, "disagree": 0}, "on_each_pair's_order": {"agree": 2, "disagree": 0, "too_close_to_tell": 1}, "mean_difference": 0.33, "mean_absolute_difference_as_percent_of_the_mean_size": 0.2, "mean_absolute_difference_in_changes_between_members_as_percent_of_their_mean_size": 1.7}, "PBEsol against r²SCAN": {"on_each_member's_sign": {"agree": 3, "disagree": 0}, "on_each_pair's_order": {"agree": 2, "disagree": 0, "too_close_to_tell": 1}, "mean_difference": 0.257, "mean_absolute_difference_as_percent_of_the_mean_size": 0.1, "mean_absolute_difference_in_changes_between_members_as_percent_of_their_mean_size": 0.6}}}, {"quantity": "shift of the named atom's line from the free molecule's, in eV", "methods_and_checks": ["Plane-wave PAW DFT in VASP 6.6.1, as the difference of total energies with and without a core hole, corrected on a surface for the hole's periodic images. Each functional takes the same structure, which r²SCAN+rVV10 in our DFT code relaxed, mostly from a learned potential's proposal. Each element's binding energies are tied to one measured line, so the functionals' agreement on their size shows little, and it's their changes between members that test them. The runs have a frozen core, and on our test molecules r²SCAN's 2p shifts of Al, Si, P and S were on average 6 to 7% larger than all-electron PySCF's, by up to 0.6 eV, and some metals' were off by as large a share or more. A small shift whose initial- and final-state parts nearly cancel can be off by a larger one. A member with unlike atoms of an element gives the sort that its note names. Unless the quantity names an element, that atom can be of another element from one member to the next, as the one that binds comes first. Outside metals each face has its own zero, its vacuum level, so a change of binding energy between faces includes that of their potentials, and spectra wouldn't show it as it stands. Members can differ in their site and coverage, and their own records have the known errors."], "members": [{"member": "BH3", "note": "1s of B in BH3, bonded to 3 H, and to 3 Ir of the surface; counted from free BH3's B bonded to 3 H; its sort is unchecked against measurements", "r²SCAN": -3.19, "RPBE": -3.43, "PBEsol": -3.21}, {"member": "BCl3", "note": "1s of B in BCl3, bonded to 3 Cl, and to Ir of the surface; counted from free BCl3's B bonded to 3 Cl; its sort is unchecked against measurements", "r²SCAN": -3.62, "RPBE": -3.52, "PBEsol": -3.28}, {"member": "BMe3", "note": "1s of B in BMe3, bonded to 3 C, and to 3 Ir of the surface; counted from free BMe3's B bonded to 3 C; its sort is unchecked against measurements", "r²SCAN": -1.29, "RPBE": -1.43, "PBEsol": -1.19}], "agreement": {"margin": 0.1, "all methods": {"on_each_member's_sign": {"agree": 3, "disagree": 0}, "on_each_pair's_order": {"agree": 2, "disagree": 0, "too_close_to_tell": 1}}, "RPBE against r²SCAN": {"on_each_member's_sign": {"agree": 3, "disagree": 0}, "on_each_pair's_order": {"agree": 2, "disagree": 0, "too_close_to_tell": 1}, "mean_difference": -0.0933, "mean_absolute_difference_as_percent_of_the_mean_size": 5.9, "mean_absolute_difference_in_changes_between_members_as_percent_of_their_mean_size": 14.6}, "PBEsol against r²SCAN": {"on_each_member's_sign": {"agree": 3, "disagree": 0}, "on_each_pair's_order": {"agree": 2, "disagree": 0, "too_close_to_tell": 1}, "mean_difference": 0.14, "mean_absolute_difference_as_percent_of_the_mean_size": 5.7, "mean_absolute_difference_in_changes_between_members_as_percent_of_their_mean_size": 15.5}}}, {"quantity": "shift from the substrate's own line, of a surface atom that the species has changed, in eV", "methods_and_checks": ["Plane-wave PAW DFT in VASP 6.6.1, as the difference of total energies with and without a core hole, corrected on a surface for the hole's periodic images. Each functional takes the same structure, which r²SCAN+rVV10 in our DFT code relaxed, mostly from a learned potential's proposal. Each element's binding energies are tied to one measured line, so the functionals' agreement on their size shows little, and it's their changes between members that test them. The runs have a frozen core, and on our test molecules r²SCAN's 2p shifts of Al, Si, P and S were on average 6 to 7% larger than all-electron PySCF's, by up to 0.6 eV, and some metals' were off by as large a share or more. A small shift whose initial- and final-state parts nearly cancel can be off by a larger one. A member with unlike atoms of an element gives the sort that its note names. Unless the quantity names an element, that atom can be of another element from one member to the next, as the one that binds comes first. Outside metals each face has its own zero, its vacuum level, so a change of binding energy between faces includes that of their potentials, and spectra wouldn't show it as it stands. Members can differ in their site and coverage, and their own records have the known errors."], "members": [{"member": "BH3", "note": "4f7/2 of surface Ir bonded to H and 9 Ir, and to B of the species; its sort is unchecked against measurements", "r²SCAN": -0.14, "RPBE": -0.15, "PBEsol": -0.15}, {"member": "BCl3", "note": "4f7/2 of surface Ir bonded to 9 Ir, and to B of the species; its sort is unchecked against measurements", "r²SCAN": -0.44, "RPBE": -0.43, "PBEsol": -0.44}, {"member": "BMe3", "note": "4f7/2 of surface Ir bonded to H and 9 Ir, and to C and B of the species; its sort is unchecked against measurements", "r²SCAN": -0.17, "RPBE": -0.18, "PBEsol": -0.17}], "agreement": {"margin": 0.1, "all methods": {"on_each_member's_sign": {"agree": 3, "disagree": 0}, "on_each_pair's_order": {"agree": 2, "disagree": 0, "too_close_to_tell": 1}}, "RPBE against r²SCAN": {"on_each_member's_sign": {"agree": 3, "disagree": 0}, "on_each_pair's_order": {"agree": 2, "disagree": 0, "too_close_to_tell": 1}, "mean_difference": -0.00333, "mean_absolute_difference_as_percent_of_the_mean_size": 4.0, "mean_absolute_difference_in_changes_between_members_as_percent_of_their_mean_size": 6.7}, "PBEsol against r²SCAN": {"on_each_member's_sign": {"agree": 3, "disagree": 0}, "on_each_pair's_order": {"agree": 2, "disagree": 0, "too_close_to_tell": 1}, "mean_difference": -0.00333, "mean_absolute_difference_as_percent_of_the_mean_size": 1.3, "mean_absolute_difference_in_changes_between_members_as_percent_of_their_mean_size": 3.3}}}]}